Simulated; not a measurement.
{"formula": "YNiSi", "space_group": "Pnma", "property": "electron–phonon coupling and superconductivity", "method": {"name": "Harmonic phonons and their coupling to the electrons by linear response in r²SCAN, without spin–orbit coupling, and then the isotropic Eliashberg equations, with an assumed μ* of 0.13, the conventional value (arXiv:cond-mat/9604124), which we take at the phonons' root mean square energy", "program": "dft", "known_error": "In our tests on 39 superconductors it gave 0.3 to 5.5 times the measured transition temperature, and typically 1.3 times, on 20 its λ was typically 1.5 times the value inferred from experiment, and a few metals that hardly superconduct, or don't, got transitions of up to 12 K."}, "notes": ["The mesh of phonons stands for a supercell 12 Å wide. The electrons' smearing of 0.4 eV, with which the phonons were calculated, can hide a weak charge-density wave. For the sums over the Fermi surface, the phonons and their coupling were interpolated onto a much denser mesh.", "In our test, V and two compounds of Ni got three to five times their measured transitions, and other crystals that are rich in V, Cr or Ni may too.", "Our own script gets the gap at 0 K, which is Δ and not 2Δ, from the isotropic transition by Mitrović's fit, the coherence length from that gap, and the penetration depth from λ and the plasma energy, as means over directions for a crystal without defects.", "The remaining notes are on the crystal's structure and ground state.", "A real form can lie above another if it is made at high pressure or temperature. DFT can also misrank two forms, as r²SCAN puts rutile above anatase, and hcp Co above bcc."], "caution": "Some of these results are doubtful; see the notes after them.", "values": {"electron_phonon_coupling_lambda": 0.45, "lambda_by_the_element_that_moves": {"Y": 0.18, "Ni": 0.18, "Si": 0.09}, "three_lowest_branches_share_of_lambda_percent": 18, "most_strongly_coupled_share_of_the_zone_that_gives_half_of_lambda_percent": 47, "superconducting_temperature_K": 0.75, "superconducting_temperature_at_other_mu_star_K": {"0.10": 1.4, "0.16": 0.32}, "superconducting_temperature_anisotropic_K": 0.81, "superconducting_temperature_by_mcmillans_formula_K": 0.84, "superconducting_temperature_by_allen_and_dynes_formula_K": 0.86, "superconducting_gap_meV": 0.11, "london_penetration_depth_nm": 68, "coherence_length_nm": 480, "sommerfeld_coefficient_with_phonon_enhancement_mJ_per_K2_per_mol_of_formula_units": 5.8, "states_of_both_spins_at_fermi_level_per_eV_per_atom": 0.56, "plasma_energy_eV": 3.5, "root_mean_square_fermi_speed_1e6_m_per_s": 0.38, "coupling_weighted_logarithmic_mean_phonon_energy_meV": 17, "coupling_weighted_root_mean_square_phonon_energy_meV": 20, "lambda_times_mean_square_phonon_energy_meV2": 190, "phonon_energy_below_which_half_of_lambda_lies_meV": 16, "highest_phonon_energy_meV": 42}, "structure": {"cell": {"a": 6.876, "b": 4.141, "c": 7.149}, "sites": [["Y", "4c", 0.0088, 0.25, 0.2021], ["Ni", "4c", 0.3147, 0.25, 0.9191], ["Si", "4c", 0.1918, 0.25, 0.5881]], "relaxed_in": "r²SCAN", "starting_structure": "a calculated one from the Materials Project"}, "ground_state": {"method": "r²SCAN", "program": "dft", "energy_above_hull_meV_per_atom": 9, "magnetic_order": "none"}, "notes_on_the_results": {"notes": ["The anisotropic transition temperature is from equations that let the gap vary over the Fermi surface, and follow the density of states away from the Fermi level. At a quarter of that temperature, the middle 90% of the states at the Fermi level have gaps of 0.094 to 0.146 meV, a spread of 43% of their mean. With a transition under 1 K, that spread is unsure, and isn't among the values.", "With an eighth of the points on the mesh for the Fermi surface, λ comes out within 1%, and the transition within 0.1 K. The full mesh's density of states is within 3% of the converged one. The phonons' own mesh wasn't refined. At q = (0, 0, 0.5), q = (0, 0.5, 0), q = (0, 0.5, 0.5), q = (0.5, 0, 0.5), q = (0.5, 0.5, 0) and q = (0.5, 0.5, 0.5) in the reciprocal axes of the cell that is given, where a distortion would double the primitive cell, the phonons are merely interpolated, so an instability there could be missed.", "The remaining notes are on the crystal's structure and ground state.", "The crystal lies 9 meV per atom above another structure of this formula, one built by analogy with a form of CeNiSi, in space group I4_1md."]}, "run_times": {"this_property": ["r²SCAN single point (12 atoms, 54 k-points): 13 s on 4 vCPUs (Intel Xeon).", "r²SCAN single point (12 atoms, 450 k-points): 9 s on 16 vCPUs (Intel Xeon).", "r²SCAN relaxation (12 atoms, 180 k-points, 3 steps): 11 s on 16 vCPUs (Intel Xeon).", "r²SCAN DFPT electron–phonon coupling with its ground state, Boltzmann resistivity and Eliashberg equations (12 atoms, 324 k-points, 12-point q-mesh, 6,144-point fine k- and q-mesh): 36 min on 60 vCPUs (Intel Xeon).", "Together these used 36 vCPU-hours."]}}